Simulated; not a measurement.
{"formula": "K2CdZn2Te4", "space_group": "C2/m", "property": "refractive index and optical absorption", "method": {"name": "r²SCAN+rVV10 by independent particles, moved to HSE06's gap, without excitons, local fields, phonons or spin–orbit coupling", "program": "dft", "known_error": "In our tests on 54 crystals with direct gaps over 1.2 eV, it missed the refractive index measured below the gap by 3% on average, while Abbe numbers were about a quarter too high, and absorption near the edge was often only half the measured."}, "notes": ["If p, d or f levels of Te form a band edge, spin–orbit coupling mixes them, which can brighten a weak or forbidden transition, though not one that parity forbids, and can shrink the spread between polarisations.", "The onsets share the error of HSE06's gap. In our tests on 150 semiconductors to which it gave 1 to 4 eV, HSE06 missed the measured gap by 0.3 eV on average, and was up to about 1 eV too narrow in ionic ones.", "Coordinates of k are in the reciprocal axes of the conventional cell.", "The remaining notes are on the crystal's structure and ground state.", "The gap in r²SCAN+rVV10 is typically 20 to 30% too narrow, by our tests."], "caution": "Some of these results are doubtful; see the notes after them.", "values": {"refractive_index_at_long_wavelengths": 2.56, "electronic_permittivity": 6.54, "refractive_index_at_589_nm": 2.81, "refractive_index_at_589_nm_by_polarisation": {"at 34° from c": 2.72, "at 14° from a": 2.84, "along b": 2.86}, "birefringence_at_long_wavelengths": 0.1, "birefringence_at_589_nm": 0.136, "abbe_number": null, "onset_of_direct_absorption_at_1_per_μm_eV": 2.55, "onset_above_band_gap_eV": 0.91, "onset_of_direct_absorption_at_10_per_μm_eV": 3.2, "direct_absorption_at_589_nm_per_μm": 0.3, "efficiency_of_an_ideal_solar_cell_0.5_μm_thick_by_direct_absorption_percent": 10.7}, "structure": {"cell": {"a": 16.901, "b": 4.277, "c": 8.184, "beta": 109.52}, "sites": [["K", "4i", 0.1246, 0, 0.5435], ["Cd", "2a", 0, 0, 0], ["Zn", "4i", 0.3261, 0, 0.0183], ["Te", "4i", 0.2114, 0, 0.1922], ["Te", "4i", 0.48, 0, 0.2323]], "relaxed_in": "r²SCAN+rVV10", "starting_structure": "a calculated one from the Alexandria database"}, "ground_state": {"method": "r²SCAN+rVV10", "program": "dft", "energy_above_hull_meV_per_atom": 31, "magnetic_order": "none"}, "notes_on_the_results": {"notes": ["Every transition is moved up by 0.39 eV, which makes the least direct gap 1.65 eV, as in HSE06. That is also its band gap, to within 0.02 eV.", "The transition across r²SCAN+rVV10's least direct gap, at the zone-boundary point k = (0.5, 0.5, 0), is forbidden or nearly so: its Kane energy 2|p|²/m is under 0.01 eV. The first transition at that point whose mean Kane energy is 1 eV or more lies 1.57 eV higher.", "Direct absorption that is under 1 per μm, but can still matter in a thick piece, begins at the least direct gap of 1.65 eV.", "Some polarisation reaches 1 per μm at 2.47 eV, and at 2.86 eV all of them do, a spread of 0.39 eV. The first polarisation lies at 12° from c and the last at 41° from a, 81° apart.", "Up to 9 eV, the mean ε₂, smoothed by 0.1 eV, has peaks of 9.6 at 3.9 eV and 12 at 5.0 eV.", "Light of 589 nm lies above the direct gap, so the index there is the real part of a complex one, which we haven't tested and which can change fast with the wavelength. The mean index rises by 0.2466 from 656 to 486 nm, for an Abbe number of 7.3, which doesn't count, since the crystal absorbs at or near those wavelengths.", "Sunlight (AM1.5G) offers 24.4 mA/cm² above the band gap of 1.64 eV, of which a film 500 nm thick on a mirror, with no reflection at its front, absorbs 8.8. With only the radiative loss of a perfect absorber with that gap, a film's efficiency would be 10.7%."]}, "run_times": {"this_property": ["HSE06 single point with band energies (9 atoms, 80 k-points, bands at 6 k-points): 42 s on 16 vCPUs (Intel Xeon).", "r²SCAN+rVV10 single point with independent-particle optics (9 atoms, 64 k-points, 32-point k-mesh for the optics, 112 bands, k·p interpolation between the k-points): 31 s on 4 vCPUs (AMD EPYC).", "r²SCAN+rVV10 single point with independent-particle optics (9 atoms, 64 k-points, 1 k-point for the optics, 15 empty bands): 19 s on 4 vCPUs (AMD EPYC).", "Together these used 15 vCPU-minutes."]}}